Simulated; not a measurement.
{"formula": "Ta2V3Rh", "space_group": "P6_3/mmc", "property": "relaxed structure and formation energy", "method": {"name": "r²SCAN", "program": "dft", "known_error": "On alloys and other crystals with few anions or none in our tests, it missed measured formation enthalpies by 0.05 eV per atom and volumes by 1.5% on average. Its competing phases and elements may have used any of our builds. Put on one zero, their energies agreed within 0.13 meV per atom in nine of ten, but about one magnetic run in fifty ended in another state."}, "notes": ["A learned potential took the relaxation's first steps, and DFT finished it. No distortion of lower symmetry was looked for, except any that an order of spins or orbitals brings, so the crystal may be unstable against one.", "The values with spin–orbit coupling rest on a further run, with no atom moved. All the others leave it out.", "The hull is built from a list of measured and predicted phases of these elements, in the same method. Most of those were relaxed by a learned potential and then loosely by DFT, which in a few left the potential's cell as it was.", "In our tests the cohesive energies of 22 transition metals missed by 0.4 eV per atom on average, and a compound carries its elements' errors in proportion.", "The states at the Fermi level are averaged over about 0.1 eV.", "The formation energy is relative to bcc Ta, bcc V and fcc Rh.", "Our list of phases has no other structure of this formula, so none was compared."], "structure": {"cell": {"a": 4.987, "c": 8.341}, "sites": [["Ta", "4f", "1/3", "2/3", 0.0578], ["V", "6h", 0.8279, 0.6558, 0.25], ["Rh", "2a", 0, 0, 0]], "relaxed_in": "r²SCAN", "before_relaxation": {"source": "a guess, made by putting other elements into another crystal's structure, and relaxing or resizing it with learned potentials", "space_group": "P6_3/mmc", "cell": {"a": 5.003, "c": 8.264}, "sites": [["Ta", "4f", "1/3", "2/3", 0.062], ["V", "6h", 0.8266, 0.6532, 0.25], ["Rh", "2a", 0, 0, 0]]}}, "values": {"formation_energy_eV_per_atom": -0.314, "energy_above_hull_meV_per_atom": 0, "cohesive_energy_eV_per_atom": 6.21, "band_gap_eV": 0.0, "states_at_fermi_level_per_eV_per_atom": 0.86, "unenhanced_sommerfeld_coefficient_mJ_per_K2_per_mol_of_atoms": 2.04, "density_g_per_cm3": 11.42, "volume_Å3_per_atom": 14.97, "magnetic_order": "none", "formation_energy_with_spin_orbit_eV_per_atom": -0.318, "band_gap_with_spin_orbit_eV": 0.0, "states_at_fermi_level_with_spin_orbit_per_eV_per_atom": 0.87, "dimensions_of_bonding": 3, "is_polar": false, "nearest_neighbours_Å": {"V–V": 2.41, "V–Rh": 2.56, "Ta–Rh": 2.92}, "neighbours": {"Ta": "3 Rh at 2.92 Å, 9 V (3 at 2.92 and 6 at 2.96 Å) and 4 Ta (3 at 3.04 and 1 at 3.21 Å)", "V": "4 V (2 at 2.41 and 2 at 2.57 Å), 2 Rh at 2.56 Å and 6 Ta (2 at 2.92 and 4 at 2.96 Å) [icosahedron]", "Rh": "6 V at 2.56 Å and 6 Ta at 2.92 Å [icosahedron]"}, "lowest_mixture_of_other_formulas": [{"formula": "V3Rh", "space_group": "Pm-3n", "share_of_atoms": 0.37, "formation_energy_eV_per_atom": -0.365, "structure_is_from": "the Materials Project"}, {"formula": "TaV2", "space_group": "P6_3/mmc", "share_of_atoms": 0.333, "formation_energy_eV_per_atom": -0.136, "structure_is_by_analogy": true}, {"formula": "Ta3Rh", "space_group": "Pm-3n", "share_of_atoms": 0.296, "formation_energy_eV_per_atom": -0.364, "structure_is_by_analogy": true}], "energy_above_that_mixture_meV_per_atom": -26}, "notes_on_the_results": {"notes": ["The TaV₂ in the mixture lies 15 meV per atom below a measured form, which is in space group Fd-3m (COD 1527465).", "The relaxed crystal is itself among the listed phases, one built by analogy with a form of Ta₂RhAl₃.", "No lower state came from starting with parallel or opposed spins."]}, "run_times": {"relaxation_and_ground_state": ["The learned potential PET-OMat, first guess at the structure, which DFT may not use (12 atoms): 8 s on 4 vCPUs (Intel Xeon).", "r²SCAN single point, 8 runs (12 atoms): from 9 s (245 k-points, light settings) to 24 s (245 k-points, spin-polarised, light settings) on 4 vCPUs (AMD EPYC), summing to 2.0 min.", "r²SCAN single point, 4 runs (spin-polarised, light settings): from 11 s (12 atoms, 245 k-points) to 35 s (24 atoms, 120 k-points) on 16 vCPUs (AMD EPYC), summing to 88 s.", "r²SCAN relaxation (12 atoms, 320 k-points, 6 steps): 9 s on 16 vCPUs (AMD EPYC).", "r²SCAN single point with band energies (12 atoms, 320 k-points, bands at 125 k-points): 9 s on 16 vCPUs (AMD EPYC).", "r²SCAN single point with density of states (12 atoms, 144 k-points, 1,152-point k-mesh for the density of states): 20 s on 4 vCPUs (AMD EPYC).", "r²SCAN+SOC single point with density of states (12 atoms, 144 k-points, 1,152-point k-mesh for the density of states): 22 s on 16 vCPUs (AMD EPYC).", "Together these used 44 vCPU-minutes."]}}